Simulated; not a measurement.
{"formula": "Li4Ga3Si3O12Cl", "space_group": "P-43n", "property": "band gap", "method": {"name": "HSE06, without phonons or spin–orbit coupling, but for the values that name the coupling", "program": "dft"}, "values": {"band_gap_eV": 6.25, "gap_type": "direct", "valence_top_at": "Γ", "conduction_bottom_at": "Γ", "least_direct_gap_eV": 6.25, "band_gap_with_spin_orbit_eV": 6.24}, "structure": {"cell": {"a": 8.495}, "sites": [["Li", "8e", 0.171, 0.171, 0.171], ["Ga", "6c", 0.25, 0.5, 0], ["Si", "6d", 0.25, 0, 0.5], ["O", "24i", 0.0998, 0.3739, 0.6453], ["Cl", "2a", 0, 0, 0]], "relaxed_in": "r²SCAN", "starting_structure": "a calculated one from the Materials Project"}, "ground_state": {"method": "r²SCAN", "program": "dft", "energy_above_hull_meV_per_atom": 5, "band_gap_eV": 5.25, "magnetic_order": "none"}, "notes_on_the_results": {"notes": ["The valence bands are as high at M, to within 0.01 eV.", "The gap with spin–orbit coupling is HSE06's, less the 0.01 eV that the coupling takes from the gap in r²SCAN on this structure."], "on_the_method": {"known_error": "In our tests on 19 crystals other than halides to which it gave over 6 eV, HSE06 missed the measured gap, mostly an edge of absorption, by 0.65 eV on average, and was usually too narrow."}}, "run_times": {"this_property": ["HSE06 single point with band energies (46 atoms, 3×3×3 k-mesh, bands at 3 k-points): 45 s on 32 vCPUs (AMD EPYC).", "r²SCAN+SOC single point with band energies (46 atoms, 3×3×3 k-mesh, with a search for the band edges over many further k-points): 2.1 min on 16 vCPUs (AMD EPYC).", "Together these used 58 vCPU-minutes.", "Of these, the runs added for a study of the band edges with spin–orbit coupling (methods run: r²SCAN+SOC) used 34 vCPU-minutes.", "A calculation may also rest on runs that weren't added for it."]}}